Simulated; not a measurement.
{"formula": "BaMg5Bi4", "space_group": "P-3m1", "property": "point defect", "of": {"defect": "Al on Mg's site", "site": ["Mg", "2d", "1/3", "2/3", 0.2048]}, "method": {"name": "r²SCAN+rVV10 supercell at one k-point, searched from several starting structures in PBEsol, corrected for its size, and set against HSE06's band edges", "program": "VASP 6.6.1, with our DFT code for the band edges and the permittivity, and pydefect 0.10.1 for the correction"}, "notes": ["Only the nearest neighbours are listed, so longer bonds may be left out.", "The remaining notes are on the crystal's structure and ground state.", "Without spin–orbit coupling, the gap in r²SCAN+rVV10 of a compound of Pb, Bi or Po can be far wider than the real one, as it is in PbTe and Bi₂Te₃.", "With spin–orbit coupling a gap in r²SCAN+rVV10 is usually too narrow, so it needn't be nearer the real one than the gap without."], "caution": "Some of these results are doubtful; see the notes after them.", "values": {"host_band_gap_eV": 0.59, "stable_charges": [1, 0], "transition_levels": [{"charges": "+1/0", "above_valence_band_eV": 0.58, "below_conduction_band_eV": 0.01, "kind": "shallow donor"}], "formation_energy_with_fermi_level_at_valence_band_top_eV": {"+1": 0.07, "0": 0.66}, "formation_energy_with_fermi_level_in_mid_gap_eV": 0.37, "growth_for_these_energies": {"favours_the_defect": "most", "chemical_potentials_from_elements_at_0_K_eV": {"Al": 0.0, "Mg": -0.52}, "in_equilibrium_with": ["the phases into which the crystal would decompose, in its place", "elemental Al", "elemental Bi", "solid Mg₃Bi₂ from the Materials Project"]}}, "structure": {"cell": {"a": 4.756, "c": 15.643}, "sites": [["Ba", "1a", 0, 0, 0], ["Mg", "1b", 0, 0, 0.5], ["Mg", "2d", "1/3", "2/3", 0.2048], ["Mg", "2d", "1/3", "2/3", 0.67], ["Bi", "2d", "1/3", "2/3", 0.3962], ["Bi", "2d", "1/3", "2/3", 0.8581]], "relaxed_in": "r²SCAN+rVV10", "starting_structure": "a calculated one, made by putting other elements into a structure from the Materials Project or the Crystallography Open Database and relaxing it with the learned potential PET-OMat"}, "ground_state": {"method": "r²SCAN+rVV10", "program": "our DFT code", "energy_above_hull_meV_per_atom": 7, "magnetic_order": "none"}, "notes_on_the_results": {"notes": ["Charges from +1 to −1 were calculated, in a supercell of 60 atoms whose images lie 9.5 Å apart. There, at one mean-value k-point, away from Γ, VASP relaxed twelve defect structures with PBEsol, and then, with r²SCAN+rVV10, the best at each charge that the defect held. A relaxation stops, often at its first step in the second functional, once it is predicted to gain under 4 meV more in the first or 8 meV in the second, and that gain is counted. One that runs out of steps may have up to 50 meV left. The size correction (after Kumagai and Oba) uses a static permittivity of 23 to 24 by axis. Of three sites it is on the one that is lowest at a charge of +1, by 0.08 and 0.81 eV in PBEsol. Its other charges were started only there, and on another site its levels may differ.", "Aligned by the mean electrostatic potential, HSE06's valence-band top lies 0.15 eV below r²SCAN+rVV10's, and its conduction-band bottom 0.02 eV below r²SCAN+rVV10's, whose gap is 0.46 eV with the supercell's settings. Spin–orbit coupling is left out, and may narrow that gap by up to about 1 eV. Unless it is said below, a deep level stays put while those edges move, so its depth changes by that edge's shift.", "The level (+1/0) is shallow: no deeper state of its electron was found by a search that began in PBEsol, and a hydrogen-like model with a calculated band mass of 0.3 free-electron masses binds it by under 0.01 eV.", "At a charge of +1, it has 4 Bi at 2.83 to 2.87 Å and 3 Mg at 3.40 to 3.43 Å, where Mg had 4 Bi at 2.92 to 2.99 Å and 3 Mg at 3.37 Å.", "These energies put the crystal 7 meV per atom above its competing phases of other formulas, which is within the functional's error, so it is taken as level with them, which narrows the chemical potentials' range or fixes them.", "At a charge of −1 the extra electrons spread widely from each of the search's usual starting structures that settled in PBEsol, whose conduction band lies too low. So four distorted starting structures were relaxed again at a k-point where that band lies 0.55 eV higher. The lowest structure that kept those electrons localised gave no such state back at the usual k-point, with its atoms held. A DX centre isn't ruled out."], "on_the_method": {"known_error": "Twenty donors' levels were 0.15 eV from measured ones on average, but the seven deeper than 0.1 eV were 0.4 off and the worst 1.4; formation energies were 0.5 eV off for Schottky and Frenkel pairs, nearly all in halides, and a like calculation of neutral oxygen vacancies was 0.8 eV off."}}, "run_times": {"this_property": ["Our DFT code, r²SCAN single point, 2 runs (10 atoms): 6 s (36 k-points) and 8 s (144 k-points) on 4 vCPUs (AMD EPYC).", "Our DFT code, r²SCAN single point with band energies (10 atoms, 98 k-points, bands at 76 k-points): 11 s on 16 vCPUs (AMD EPYC).", "Our DFT code, r²SCAN single point with band energies, 3 runs (10 atoms, 98 k-points): from 8 s (bands at 5 k-points) to 12 s (bands at 26 k-points) on 4 vCPUs (AMD EPYC), summing to 31 s.", "Our DFT code, HSE06 single point with band energies (10 atoms, 72 k-points, bands at 1 k-point): 69 s on 16 vCPUs (AMD EPYC).", "Our DFT code, r²SCAN single point with band energies (10 atoms, 72 k-points, bands at 4 k-points): 5 s on 4 vCPUs (AMD EPYC).", "Our DFT code, r²SCAN DFPT Γ-point phonons, permittivity and Born charges with their ground state (10 atoms, 144 k-points, 1,125-point k-mesh for the density and further k-points of its own for the field's response): 2.6 min on 16 vCPUs (AMD EPYC).", "pydefect, finite-size charge corrections, 12 runs: 2 to 3 s each on 4 vCPUs (Intel Xeon), summing to 26 s.", "Its runs, timed or not, include those on the perfect crystal, and any on an element, but not those behind its hull of competing phases."]}}